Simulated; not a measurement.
{"formula": "K2PtCl4", "space_group": "P4/mmm", "property": "barrier to an ion's migration", "of": {"ion": "K", "charge": 1, "mechanism": "vacancy", "path": "the easiest"}, "method": {"name": "r²SCAN+rVV10 in a supercell, on paths from nudged elastic bands in the learned potential PET-MAD", "program": "The DFT code, with UPET 0.3.1 and ASE 3.30 for the paths", "known_error": "For vacancies of singly charged cations in eleven crystals in our tests, plain r²SCAN missed measured barriers by 0.1 eV on average, and at worst by 0.3 eV."}, "notes": ["The barrier is the least energy, above the lowest form of one isolated vacancy, at which the hops that were found join into an endless path. The energy to make the vacancy, its binding to other defects, and zero-point motion are left out.", "The supercell has 56 atoms and repeats every 12.7 Å, with the crystal's lattice held. The vacancy is made by removing K⁺, against a uniform background charge, so no polaron goes with it.", "The potential's own figures, the neighbours at the saddle and the size corrections come from structures that the learned potential PET-MAD relaxed and DFT didn't. The potential was trained on r²SCAN, and has no notion of charge.", "Each energy has its own size correction, for the strain between the defect and its periodic copies, which the potential finds in a cell of 224 atoms.", "The search follows a limited number of forms and hops, and can miss a lower path.", "Fixed settings of the search for hops, unless a run says otherwise: BFGS relaxes the defect's forms to 0.015 eV/Å or for 150 steps, whichever comes first. Each hop is first relaxed halfway along, in up to 5 of the roomiest ways past the atoms in between. Only hops that may bear on a barrier, and a few more, get a band, by one of those ways. Another way gets one only if its middle lies below that band's top, so a lower way can be missed. A band starts with 5 to 9 images between its ends, and has springs of 1 eV/Å² and the improved tangent. FIRE moves it to 0.3 eV/Å or for 25 steps, and then, with its top image climbing and looser limits for the others, to 0.04 eV/Å or for 80 steps. A band that passes a resting place is split there. A top image that hasn't settled is then moved on its own, by BFGS. A hop is given up if its ends relax to other places, if over 0.12 eV/Å is left on its top image, or if an atom jumps over 2.2 Å between images. In a larger cell BFGS relaxes each form and saddle to 0.01 eV/Å or for 110 steps, with a saddle kept from moving along its unstable mode, or along its band if none is found. It counts as lost there if its fastest atom's distance to one of its 4 nearest neighbours changes by over 0.3 Å. Any band still running 120 minutes into the search is stopped, and so is any relaxation at 180 minutes.", "Fixed settings of the denser bands in PET-MAD: up to 12 hops that still have no saddle, and may decide the easiest path or the barrier that was asked for, get such bands from two starts, and keep the lower. Those have 7 to 35 images between their ends, whatever number the run has set, and springs of 5 eV/Å². FIRE moves them whole for up to 250 steps, and only then do their top images climb, by BFGS. They are given up 220 minutes into the search, and in this potential the search's other two limits on time are 180 minutes longer than usual.", "Fixed settings of DFT's correction of a hop: it takes up to 10 quasi-Newton steps, which start from the potential's force constants and move no atom over 0.2 Å. They end once the next is predicted to change the energy by under 0.02 eV, or 0.06 after the last that is allowed, and that change is added. A saddle whose first forces reach 0.15 eV/Å (rms) is also tested by a step off it, if any step is left.", "The values leave out spin–orbit coupling.", "The remaining notes are on the crystal's structure and ground state.", "In our tests on compounds of Rh, Ir, Pd, Pt or Au with oxygen or a halogen, the gap in r²SCAN+rVV10 was typically 30 to 50% narrower than HSE06's, which may itself be too wide.", "With spin–orbit coupling a gap in r²SCAN+rVV10 is usually too narrow, so it needn't be nearer the real one than the gap without."], "caution": "Some of these results are doubtful; see the notes after them.", "values": {"barrier_eV": 0.58, "path_crosses_the_crystal": "in the ab plane", "hops_calculated_in_DFT": [{"between": "two K sites", "length_Å": 4.92, "direction": "along ⟨110⟩", "saddle_above_the_lowest_form_eV": 0.58}], "neighbours_of_the_moving_ion": {"at_the_limiting_saddle": "4 Cl at 2.92 to 3.08 Å, 2 more Cl at 4.08 Å and 4 Pt at 4.35 to 4.82 Å", "nearest_other_atom_there": "K at 4.25 Å", "nearest_Cl_there_had_they_not_moved": "2.52 to 3.05 Å", "nearest_Cl_when_it_is_on_its_lattice_site": "8 at 3.19 Å"}, "size_correction_in_the_barrier_eV": 0.0, "by_the_learned_potential_alone": {"barrier_eV": 0.58, "energies_along_the_limiting_hop_without_size_correction_eV": [0.0, 0.16, 0.44, 0.58, 0.55, 0.5, 0.55, 0.58, 0.45, 0.18, 0.0], "limiting_hop_bows_by_Å": 1.8}}, "structure": {"cell": {"a": 6.958, "c": 4.045}, "sites": [["K", "2e", 0, 0.5, 0.5], ["Pt", "1a", 0, 0, 0], ["Cl", "4j", 0.2351, 0.2351, 0]], "relaxed_in": "r²SCAN+rVV10", "starting_structure": "a measured one from the Crystallography Open Database"}, "ground_state": {"method": "r²SCAN+rVV10", "program": "dft", "energy_above_hull_meV_per_atom": 16, "magnetic_order": "none"}, "notes_on_the_results": {"notes": ["For the vacancy and the saddle, DFT's energy is that of a structure which the potential relaxed and DFT didn't, since DFT's forces on it were already small.", "In the potential, and before any correction for the cell's size, the limiting hop has a resting place on the way, 0.08 eV below the saddle.", "On the potential's vacancy and saddle, r²SCAN+rVV10 found forces of 0.07 eV/Å (rms), for which the change from relaxing, under 0.02 eV, was only estimated.", "Of 2 candidate hops, the potential has a finished band for each. With no correction for the cell's size, it has the limiting hop's top at 0.58 eV. The lowest hop that this calculation left to the potential is one of 4.04 Å along c, with its top at 0.95 eV.", "Joining hops into one network in all three directions takes 0.82 eV, by a calculation that rests partly on structures which only the potential relaxed.", "To the potential this lattice is squeezed, with a mean pressure of 0.5 GPa, which can shift its own values.", "In the supercell the potential has 0.58 eV for the saddle that limits its own easiest path, and on the same structures, with no atom moved, a second potential, PET-OMat, has 0.52 eV."]}, "run_times": {"this_property": ["The learned potential PET-MAD, relaxations and nudged elastic bands for a vacancy's hops, then single points of the smaller cell in PET-OMat (55 atoms, at least 2 paths, minima and saddles relaxed again with 223 atoms): 2.0 min on 16 vCPUs (AMD EPYC).", "The learned potential PET-MAD, finite-difference Hessian to precondition DFT's steps, 2 runs (55 atoms): 53 s each on 4 vCPUs (AMD EPYC).", "r²SCAN+rVV10 single point, 2 runs (55 atoms, 1 k-point, charged cell): 29 to 30 s each on 4 vCPUs (AMD EPYC).", "Together these used 43 vCPU-minutes."]}}